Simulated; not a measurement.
{"formula": "BaSrAl2Ge2", "space_group": "P-3m1", "property": "electric field gradients and quadrupole couplings", "method": {"name": "r²SCAN", "program": "dft", "known_error": "In our tests on 74 crystals, 83 quadrupole couplings of various elements lay typically 10% from the measured ones, and within 25% four times in five, though small ones can be far off."}, "notes": ["The gradients are for atoms at rest. Vzz is the tensor's principal value of largest size. A coupling is the size of eQVzz/h, for the isotope's tabulated quadrupole moment Q (Stone, IAEA, INDC(NDS)-0833, 2021)."], "caution": "Some of these results are doubtful; see the notes after them.", "values": {"sites": {"Ba": {"Vzz_1e21_V_per_m2": -1.18, "asymmetry": 0.0, "isotope": "137Ba", "quadrupole_coupling_size_MHz": 6.75, "highest_NQR_line_MHz": 3.37}, "Sr": {"Vzz_1e21_V_per_m2": 0.66, "asymmetry": 0.0, "isotope": "87Sr", "quadrupole_coupling_size_MHz": 4.88, "highest_NQR_line_MHz": 0.814}, "Al": {"Vzz_1e21_V_per_m2": 0.1, "asymmetry": 0.0, "Vzz_axis": "along c", "isotope": "27Al", "quadrupole_coupling_size_MHz": 0.347, "highest_NQR_line_MHz": 0.104}, "Ge": {"Vzz_1e21_V_per_m2": 0.27, "asymmetry": 0.0, "isotope": "73Ge", "quadrupole_coupling_size_MHz": 1.27, "highest_NQR_line_MHz": 0.211}}}, "structure": {"cell": {"a": 4.305, "c": 10.084}, "sites": [["Ba", "1a", 0, 0, 0], ["Sr", "1b", 0, 0, 0.5], ["Al", "2d", "1/3", "2/3", 0.2514], ["Ge", "2d", "1/3", "2/3", 0.7286]], "relaxed_in": "r²SCAN", "starting_structure": "a calculated one from the Alexandria database"}, "ground_state": {"method": "r²SCAN", "program": "dft", "energy_above_hull_meV_per_atom": 3, "magnetic_order": "none"}, "notes_on_the_results": {"notes": ["By Löwdin's projections, Al's p orbital along the axis of Vzz holds 0.83 electrons, and the two across it 0.65 each on average. These counts move charge from anions to cations, so they compare only between sites with like neighbours, and to about 0.03 electron. In our tests an imbalance of under 0.2 electron followed the gradient poorly.", "At Ba, Sr and Ge, a coarser mesh of k-points may change the gradient by up to a quarter, or by 0.04 × 10²¹ V/m² where it is small."]}, "run_times": {"this_property": ["r²SCAN single point with electric field gradients (6 atoms, 2,888 k-points): 10 s on 16 vCPUs (AMD EPYC).", "r²SCAN single point with electric field gradients (6 atoms, 1,125 k-points): 13 s on 4 vCPUs (AMD EPYC).", "r²SCAN single point (6 atoms, 576 k-points): 13 s on 4 vCPUs (AMD EPYC).", "Together these used 4.4 vCPU-minutes."]}}